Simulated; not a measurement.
{"series": "Wet etching by H₃PO₄, with 2 further water molecules: Si(OH)₃ bound to another Si through O", "what_changes": "the group that leaves", "about": "These values are gathered from the members' own records, and the series may have further members that aren't given here. A pair of members is compared in the methods that have both. The methods disagree on it if two put it in opposite orders, each by more than any stated margin, and it's otherwise too close to tell if one is within that margin. Signs are counted likewise. A percentage is null where the mean size is within the margin. Agreement between methods doesn't show that they're right.", "quantities": [{"quantity": "the free-energy barrier at 25 °C, in kJ/mol, as the largest rise from the separate reactants, their complex or an intermediate", "methods_and_checks": ["Each cluster is a free molecule, whose name gives the bond that breaks after a dash, or as atoms 1 and 2 of its SMILES, and one step's rate isn't a film's etch rate. The functionals' values are def2-TZVPD single points by PySCF 2.15.1, in SMD water unless another continuum is named, on B3LYP-D4's structures, which a learned potential proposed, and with B3LYP-D4's vibrations. Any CCSD(T) is Psi4 1.11's DLPNO, with MP2's correction to the basis limit and ωB97M-V's solvation. The separate reactants are the cluster alone, and the etchant with its waters, each at 1 mol/L but for water, which is pure. Every method's barrier is along the path whose top is the lowest found by ωB97M-V, though it may start from a minimum beside that path, and every method's highest free energy is on that same path, which needn't be the lowest by the other methods. These calculations missed their check against measurements. ωB97M-V's barriers are 13 kJ/mol (17%) off on average for molecules in water, and order 49 of 53 clearly different pairs rightly, but its differences are about as far off as the measured ones are large. Against films' etch rates it's 27 kJ/mol (30%) off for Si, Ge and their compounds, and 44 (54%) too low for metals' oxides. It orders only 24 of 35 clear pairs of films rightly, and wrongly makes nitride faster than silica in dilute HF, and Ge slower than Si in H₂O₂."], "members": [{"member": "Si(OH)₃–OSiH₃", "note": "Associative. Its record lists a doubt.", "ωB97M-V": 68.8, "PBE0-D3(BJ)": 65.8, "r²SCAN-D4": 64.0, "LC-ωPBE-D3(BJ)": 66.3, "ωB97M-V in C-PCM": 76.0}, {"member": "Si(OH)₃–OSi(OH)₃", "note": "Associative.", "ωB97M-V": 73.0, "LC-ωPBE-D3(BJ)": 77.9, "ωB97M-V in C-PCM": 69.3}]}, {"quantity": "the path's highest free energy above the separate reactants at 25 °C, in kJ/mol", "methods_and_checks": ["Each cluster is a free molecule, whose name gives the bond that breaks after a dash, or as atoms 1 and 2 of its SMILES, and one step's rate isn't a film's etch rate. The functionals' values are def2-TZVPD single points by PySCF 2.15.1, in SMD water unless another continuum is named, on B3LYP-D4's structures, which a learned potential proposed, and with B3LYP-D4's vibrations. Any CCSD(T) is Psi4 1.11's DLPNO, with MP2's correction to the basis limit and ωB97M-V's solvation. The separate reactants are the cluster alone, and the etchant with its waters, each at 1 mol/L but for water, which is pure. Every method's barrier is along the path whose top is the lowest found by ωB97M-V, though it may start from a minimum beside that path, and every method's highest free energy is on that same path, which needn't be the lowest by the other methods. These calculations missed their check against measurements. ωB97M-V's barriers are 13 kJ/mol (17%) off on average for molecules in water, and order 49 of 53 clearly different pairs rightly, but its differences are about as far off as the measured ones are large. Against films' etch rates it's 27 kJ/mol (30%) off for Si, Ge and their compounds, and 44 (54%) too low for metals' oxides. It orders only 24 of 35 clear pairs of films rightly, and wrongly makes nitride faster than silica in dilute HF, and Ge slower than Si in H₂O₂."], "members": [{"member": "Si(OH)₃–OSiH₃", "ωB97M-V": 68.8, "PBE0-D3(BJ)": 65.8, "r²SCAN-D4": 64.0, "LC-ωPBE-D3(BJ)": 66.3, "ωB97M-V in C-PCM": 76.0}, {"member": "Si(OH)₃–OSi(OH)₃", "ωB97M-V": 73.0, "LC-ωPBE-D3(BJ)": 77.9, "ωB97M-V in C-PCM": 69.3}]}, {"quantity": "the free energy of the whole reaction with the neutral reagent, between separate molecules with no explicit water at 25 °C, in kJ/mol", "methods_and_checks": ["Each cluster is a free molecule, whose name gives the bond that breaks after a dash, or as atoms 1 and 2 of its SMILES, and one step's rate isn't a film's etch rate. The functionals' values are def2-TZVPD single points by PySCF 2.15.1, in SMD water unless another continuum is named, on B3LYP-D4's structures, which a learned potential proposed, and with B3LYP-D4's vibrations. Any CCSD(T) is Psi4 1.11's DLPNO, with MP2's correction to the basis limit and ωB97M-V's solvation. The separate reactants are the cluster alone, and the etchant with its waters, each at 1 mol/L but for water, which is pure.", "Against eight measured equilibria, ωB97M-V's net reactions are 28 kJ/mol (109%) too favourable for the four in which HF replaces a borate's OH, and 6 (47%) off on average for the rest."], "members": [{"member": "Si(OH)₃–OSiH₃", "ωB97M-V": 12.1, "PBE0-D3(BJ)": 12.0, "r²SCAN-D4": 12.3, "LC-ωPBE-D3(BJ)": 12.2, "CCSD(T)": 12.9, "ωB97M-V in C-PCM": 11.0}, {"member": "Si(OH)₃–OSi(OH)₃", "ωB97M-V": 7.5, "PBE0-D3(BJ)": 7.2, "r²SCAN-D4": 7.6, "LC-ωPBE-D3(BJ)": 7.4, "CCSD(T)": 7.5, "ωB97M-V in C-PCM": 6.6}], "agreement": {"margin": 4.0, "all methods": {"on_each_member's_sign": {"agree": 2, "disagree": 0}, "on_each_pair's_order": {"agree": 1, "disagree": 0}}, "PBE0-D3(BJ) against ωB97M-V": {"on_each_member's_sign": {"agree": 2, "disagree": 0}, "on_each_pair's_order": {"agree": 1, "disagree": 0}, "mean_difference": -0.2, "mean_absolute_difference_as_percent_of_the_mean_size": 2.0, "mean_absolute_difference_in_changes_between_members_as_percent_of_their_mean_size": 4.3}, "r²SCAN-D4 against ωB97M-V": {"on_each_member's_sign": {"agree": 2, "disagree": 0}, "on_each_pair's_order": {"agree": 1, "disagree": 0}, "mean_difference": 0.15, "mean_absolute_difference_as_percent_of_the_mean_size": 1.5, "mean_absolute_difference_in_changes_between_members_as_percent_of_their_mean_size": 2.2}, "LC-ωPBE-D3(BJ) against ωB97M-V": {"on_each_member's_sign": {"agree": 2, "disagree": 0}, "on_each_pair's_order": {"agree": 1, "disagree": 0}, "mean_difference": 0.0, "mean_absolute_difference_as_percent_of_the_mean_size": 1.0, "mean_absolute_difference_in_changes_between_members_as_percent_of_their_mean_size": 4.3}, "CCSD(T) against ωB97M-V": {"on_each_member's_sign": {"agree": 2, "disagree": 0}, "on_each_pair's_order": {"agree": 1, "disagree": 0}, "mean_difference": 0.4, "mean_absolute_difference_as_percent_of_the_mean_size": 4.1, "mean_absolute_difference_in_changes_between_members_as_percent_of_their_mean_size": 17.4}, "ωB97M-V in C-PCM against ωB97M-V": {"on_each_member's_sign": {"agree": 2, "disagree": 0}, "on_each_pair's_order": {"agree": 1, "disagree": 0}, "mean_difference": -1.0, "mean_absolute_difference_as_percent_of_the_mean_size": 10.2, "mean_absolute_difference_in_changes_between_members_as_percent_of_their_mean_size": 4.3}}}]}